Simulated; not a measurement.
{"formula": "Pd8Bi2Te", "space_group": "C2/m", "property": "plasma frequency and Fermi velocity", "method": {"name": "r²SCAN", "program": "The DFT code and BoltzTraP2 26.3.1", "known_error": "In our tests on 28 metals, its plasma frequencies missed the measured ones by 13% in the median and were mostly too high, most of all in the magnets Fe and FeSn, at 1.7 and 2.6 times the measured."}, "notes": ["BoltzTraP2 interpolated the bands from 6388 irreducible k-points. The sums over the Fermi surface are at 300 K, without spin–orbit coupling. The plasma frequency is Drude's, unscreened. All electrons are taken to have one mean free path λ, which isn't calculated. Correlations that make electrons heavier are left out."], "values": {"plasma_frequency_eV": 4.03, "rms_fermi_velocity_1e5_m_per_s": 5.44, "resistivity_times_mean_free_path_1e-16_ohm_m2": 17.4, "lowest_plasma_frequency_eV": 3.05, "highest_plasma_frequency_eV": 4.62, "resistivity_times_mean_free_path_along_best_axis_1e-16_ohm_m2": 13.6, "resistivity_times_mean_free_path_along_worst_axis_1e-16_ohm_m2": 28.6}, "structure": {"cell": {"a": 15.115, "b": 4.386, "c": 6.038, "beta": 103.43}, "sites": [["Pd", "4i", 0.0853, 0, 0.4402], ["Pd", "4i", 0.1657, 0, 0.9191], ["Pd", "4i", 0.3402, 0, 0.7943], ["Pd", "4i", 0.473, 0, 0.2508], ["Bi", "4i", 0.3, 0, 0.3298], ["Te", "2a", 0, 0, 0]], "relaxed_in": "r²SCAN", "starting_structure": "a calculated one from the Alexandria database"}, "ground_state": {"method": "r²SCAN", "program": "dft", "energy_above_hull_meV_per_atom": 33, "magnetic_order": "none"}, "notes_on_the_results": {"notes": ["The plasma frequency is 4.62 eV at 12° from the normal to the ab plane, 4.24 along b and 3.05 at 12° from a, with a root mean square of 4.03. On their own k-mesh, these sums have 0.37 states per eV and atom at the Fermi level.", "The resistivity times λ is 13.6 × 10⁻¹⁶ Ω m² at 12° from the normal to the ab plane, 15.6 along b and 28.6 at 12° from a, with a harmonic mean of 17.4."]}, "run_times": {"this_property": ["r²SCAN single point with band energies, 17 runs (11 atoms, 240 k-points): from 20 s (bands at 109 k-points) to 41 s (bands at 913 k-points) on 16 vCPUs (AMD EPYC), summing to 8.9 min.", "BoltzTraP2, band interpolation and Boltzmann transport, 4 runs (11 atoms, 6 bands): from 6 s (109 irreducible k-points) to 34 s (2,300 irreducible k-points) on 4 vCPUs (AMD EPYC), summing to 54 s.", "BoltzTraP2, band interpolation and Boltzmann transport (11 atoms, 6 bands, 6,388 irreducible k-points): 89 s on 32 vCPUs (Intel Xeon).", "Together these used 3.2 vCPU-hours."]}}